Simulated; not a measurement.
{"formula": "ScCo6Zn6", "space_group": "Immm", "property": "magnetic ground state among collinear orders", "method": {"name": "r²SCAN", "program": "dft", "known_error": "On metals of V to Ni other than oxides and halides in our tests, it told rightly whether a magnet has a net moment or is an antiferromagnet in 82 of 96, made strong magnets' net moments 14% too large on average, and gave moments to 13 of 22 that have no magnetic order. Its competing phases and elements may have used any of our builds. Put on one zero, their energies agreed within 0.13 meV per atom in nine of ten, but about one magnetic run in fifty ended in another state."}, "notes": ["The moments are spins alone, and a site's is that within a sphere whose radius is about 0.4 of its atom's shortest bond.", "A label such as Co1 counts that element's sites, in the structure's order.", "The polarisation is averaged over about 0.1 eV.", "Moments that are too large can reverse the polarisation's sign, as they do in iron.", "r²SCAN puts the magnetic metals Cr, Fe and Co too low in energy beside many of their compounds, so one that has been made can seem unstable, most of all where that element is among its competing phases.", "In our tests r²SCAN made most magnetic metals' net moments too large, a few by over half. A weak moment can be several times too large, and even a large one may not be real."], "caution": "Some of these results are doubtful; see the notes after them.", "structure": {"cell": {"a": 4.832, "b": 8.382, "c": 8.443}, "sites": [["Sc", "2a", 0, 0, 0], ["Co", "4j", 0.5, 0, 0.237], ["Co", "8k", 0.25, 0.25, 0.25], ["Zn", "4g", 0, 0.3462, 0], ["Zn", "4h", 0, 0.3076, 0.5], ["Zn", "4i", 0, 0, 0.3313]], "relaxed_in": "r²SCAN", "starting_structure": "a calculated one from the Alexandria database"}, "values": {"magnetic_order": "ferromagnetic", "kind_of_order_is_decided_in_this_method": true, "net_moment_μB_per_formula_unit": 8.7, "magnetisation_T": 0.59, "site_moments_μB": {"Sc": -0.16, "Co1": 1.66, "Co2": 1.65, "Zn1": -0.03, "Zn2": -0.03, "Zn3": -0.04}, "spin_polarisation_at_fermi_level_percent": 24, "list_of_orders": [{"order": "parallel spins", "energy_meV_per_magnetic_atom": 0}, {"order": "spins opposed in none of the Co2–Co2 pairs at 2.42 Å, none of the Co1–Co2 pairs at 2.42 Å and half of the Co1–Co1 pairs at 4.00 Å", "energy_meV_per_magnetic_atom": 10.6}, {"order": "spins opposed in none of the Co2–Co2 pairs at 2.42 Å, none of the Co1–Co2 pairs at 2.42 Å and all of the Co1–Co1 pairs at 4.00 Å", "energy_meV_per_magnetic_atom": 16.0}, {"order": "spins opposed in all of the Co2–Co2 pairs at 2.42 Å, half of the Co1–Co2 pairs at 2.42 Å and none of the Co1–Co1 pairs at 4.00 Å", "energy_meV_per_magnetic_atom": 247}]}, "ground_state": {"method": "r²SCAN", "program": "dft", "energy_above_hull_meV_per_atom": 5}, "notes_on_the_results": {"notes": ["By their coarse meshes of k-points, the list's energies can be several meV off.", "This is the lowest state found from 13 collinear starts. The list's distances and energies, per Co, are from rougher runs with fewer k-points, on the structure relaxed from parallel spins. With the two compared states relaxed and with the full k-points, the best other state of short period (spins opposed in none of the Co2–Co2 pairs at 2.42 Å, none of Co1–Co2 at 2.42 Å and all of Co1–Co1 at 4.00 Å) lies 16.0 meV per Co higher. An order that turns over less often, as with two layers up and two down, or unevenly, as with one spin in four, lies closer to parallel spins, at +11.2 meV per Co with the full k-points, but isn't counted as the best other state. The list leaves out further states, from +133 up."]}}